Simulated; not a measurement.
{"formula": "KNaZnCl4", "space_group": "P2_1/m", "property": "relaxed structure and formation energy", "method": {"name": "r²SCAN+rVV10", "program": "dft"}, "notes": ["A learned potential took the relaxation's first steps, and DFT finished it. No distortion of lower symmetry was looked for, except any that an order of spins or orbitals brings, so the crystal may be unstable against one.", "The hull is built from a list of measured and predicted phases of these elements, in the same method. Most of those were relaxed by a learned potential and then loosely by DFT, which in a few left the potential's cell as it was.", "A label such as Cl1 counts that element's sites, in the structure's order.", "The formation energy is relative to bcc K, bcc Na, hcp Zn and Cl₂ molecules.", "Our list of phases has no other structure of this formula, so none was compared.", "The gap of a halide in r²SCAN+rVV10 is typically 25 to 35% too narrow, by our tests."], "values": {"formation_energy_eV_per_atom": -1.891, "energy_above_hull_meV_per_atom": 16, "cohesive_energy_eV_per_atom": 3.18, "band_gap_eV": 5.13, "gap_is_direct": true, "least_direct_gap_eV": 5.13, "density_g_per_cm3": 2.51, "volume_Å3_per_atom": 25.47, "magnetic_order": "none", "dimensions_of_bonding": 3, "is_polar": false, "nearest_neighbours_Å": {"Zn–Cl": 2.23, "Na–Cl": 2.78, "K–Cl": 3.02}, "neighbours": {"K": "8 Cl (6 at 3.02 to 3.22 and 2 at 3.62 Å) [1 more Cl at 4.21 Å]", "Na": "6 Cl (1 at 2.78, 4 at 2.90 and 1 at 2.91 Å) [NaCl₆ trigonal prism]", "Zn": "4 Cl (1 at 2.23, 1 at 2.25 and 2 at 2.27 Å) [ZnCl₄ tetrahedron, angles 99 to 113°]", "Cl1": "1 Zn at 2.23 Å, 1 Na at 2.78 Å and 1 K at 3.02 Å", "Cl2": "1 Zn at 2.25 Å, 1 Na at 2.91 Å and 3 K (1 at 3.09 and 2 at 3.62 Å)", "Cl3": "1 Zn at 2.27 Å, 2 Na at 2.90 Å and 2 K at 3.21 and 3.22 Å"}, "shortest_distances_of_other_pairs_Å": {"Na–Zn": 3.44, "K–Zn": 3.72}, "lowest_mixture_of_other_formulas": [{"formula": "K2ZnCl4", "space_group": "Pna2_1", "share_of_atoms": 0.5, "formation_energy_eV_per_atom": -1.967}, {"formula": "Na2ZnCl4", "space_group": "Pnma", "share_of_atoms": 0.5, "formation_energy_eV_per_atom": -1.849, "structure_is_from": "the Materials Project"}], "energy_above_that_mixture_meV_per_atom": 16}, "structure": {"cell": {"a": 6.621, "b": 6.853, "c": 8.236, "beta": 107.39}, "sites": [["K", "2e", 0.2443, 0.25, 0.0564], ["Na", "2e", 0.2204, 0.25, 0.5549], ["Zn", "2e", 0.7672, 0.25, 0.6769], ["Cl", "2e", 0.5504, 0.25, 0.411], ["Cl", "2e", 0.5786, 0.25, 0.8636], ["Cl", "4f", 0, 0.4974, 0.2722]], "relaxed_in": "r²SCAN+rVV10", "before_relaxation": {"source": "a calculated one from the Alexandria database", "space_group": "P2_1/m", "cell": {"a": 6.863, "b": 7.144, "c": 8.438, "beta": 107.04}, "sites": [["K", "2e", 0.2481, 0.25, 0.058], ["Na", "2e", 0.2144, 0.25, 0.5509], ["Zn", "2e", 0.7571, 0.25, 0.6755], ["Cl", "2e", 0.5454, 0.25, 0.4142], ["Cl", "2e", 0.5629, 0.25, 0.8533], ["Cl", "4f", 0.015, 0.5045, 0.2736]]}}, "notes_on_the_results": {"notes": ["Through its 6 Cl, Na shares edges with 2 Na and 2 Zn, and corners with 2 Zn. Through its 4 Cl, Zn shares edges with 2 Na, and corners with 2 Na. That count leaves out K.", "No moments survive from a start with parallel spins.", "The band gap is direct, at Γ."], "on_the_method": {"known_error": "On compounds with a large volume per atom in our tests, it missed measured formation enthalpies by 0.06 eV per atom and volumes by 1.7% on average. Its competing phases and elements may have used any of our builds. Put on one zero, their energies agreed within 0.13 meV per atom in nine of ten, but about one magnetic run in fifty ended in another state."}}, "run_times": {"relaxation_and_ground_state": ["The learned potential PET-MAD, first guess at the structure, which DFT may not use (14 atoms): 18 s on 4 vCPUs (AMD EPYC).", "r²SCAN+rVV10 single point (14 atoms, 24 k-points, spin-polarised): 13 s on 4 vCPUs (AMD EPYC).", "r²SCAN+rVV10 single point (14 atoms, 120 k-points): 5 s on 16 vCPUs (AMD EPYC).", "r²SCAN+rVV10 relaxation (14 atoms, 24 k-points, 5 steps): 8 s on 16 vCPUs (Intel Xeon).", "r²SCAN+rVV10 single point with band energies (14 atoms, 24 k-points, bands at 84 k-points): 9 s on 16 vCPUs (Intel Xeon).", "r²SCAN+rVV10 single point with band energies (14 atoms, 24 k-points, bands at 16 k-points): 7 s on 4 vCPUs (AMD EPYC).", "Together these used 8.4 vCPU-minutes."]}}